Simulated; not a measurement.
{"formula": "CuScW2O8", "space_group": "P-1", "property": "spin–orbit splittings at the band edges", "method": {"name": "r²SCAN with spin–orbit coupling", "program": "dft", "known_error": "In our tests on 11 semiconductors with no atom heavier than tellurium, r²SCAN's split-off energies were typically 5% under the measured ones (in Carrier and Wei, arXiv:cond-mat/0403409), while its gaps are usually too narrow, and its spin splittings have had only one test against measurement (Sakano et al., arXiv:1205.3005)."}, "notes": ["The bands, and so the gap, were made self-consistent with spin–orbit coupling, with no atom moved.", "The crystal has an inversion, which with time reversal keeps every level twofold, so no band's spins are split.", "Coordinates of k are in the reciprocal axes of the conventional cell.", "The remaining notes are on the crystal's structure and ground state.", "r²SCAN binds monovalent Cu in oxides too weakly against divalent Cu and the metal, by about 0.1 eV for each Cu atom in our test against measurement. So it makes Cu₂O unstable against CuO and Cu, though the real one is stable.", "r²SCAN puts Cu's and Ag's filled d levels too high, so such a compound's gap is typically 0.8 to 1.5 eV too narrow, and can close."], "values": {"r²SCAN_gap_without_the_coupling_eV": 1.1, "r²SCAN_gap_with_the_coupling_eV": 1.08, "valence_top_at": "zone-boundary point k = (0.5, 0, 0)", "conduction_bottom_at": "near k = (−0.2, 0.48, 0.29)", "valence_spin_splitting_meV": 0, "valence_spin_splitting_coefficient_α_eV_Å": 0, "conduction_spin_splitting_meV": 0, "conduction_spin_splitting_coefficient_α_eV_Å": 0}, "structure": {"cell": {"a": 4.983, "b": 5.815, "c": 5.874, "alpha": 69.3, "beta": 65.46, "gamma": 89.54}, "sites": [["Cu", "1a", 0, 0, 0], ["Sc", "1e", 0.5, 0.5, 0], ["W", "2i", 0.2581, 0.8197, 0.4863], ["O", "2i", 0.1678, 0.1767, 0.2967], ["O", "2i", 0.2521, 0.6954, 0.251], ["O", "2i", 0.2784, 0.5617, 0.7531], ["O", "2i", 0.343, 0.0324, 0.7026]], "relaxed_in": "r²SCAN", "starting_structure": "a calculated one from the Alexandria database"}, "ground_state": {"method": "r²SCAN", "program": "dft", "energy_above_hull_meV_per_atom": 28, "magnetic_order": "none"}, "notes_on_the_results": {"notes": ["Without the coupling, neither edge is a threefold level that lies clear of the other bands, so no split-off energy is given.", "The remaining notes are on the crystal's structure and ground state.", "Another structure of this formula, one from the Materials Project in space group C2/c, lies 26 meV per atom below the crystal."]}, "run_times": {"this_property": ["r²SCAN+SOC single point with band energies (12 atoms, 64 k-points, with a search for the band edges over many further k-points): 12 s on 16 vCPUs (AMD EPYC)."]}}